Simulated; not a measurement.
{"property": "core-level binding energies and their shifts (XPS)", "surface": "bare cubic TaN(100), distorted", "species": "benzotriazole (benzotriazole), adsorbed whole. 3 of its N are each bonded to 1 Ta of the surface.", "series": ["Core levels after adsorption of aromatic rings on bare cubic TaN(100), distorted, changing the ring", "Core levels after adsorption of benzotriazole on the bare (100) faces of cubic nitrides and carbides, changing the compound"], "slab": "The slab was cut from the bulk crystal, with 3 atomic layers. The lowest is held at the bulk's places. The best arrangements from annealing with the learned potential PET-MAD-S were at most 0.01 eV lower in DFT. Here its cell has 48 Ta, 51 N, 6 C and 5 H in all, on 1.54 nm², which makes 0.65 of the added species per nm². Real cubic TaN has vacancies. This perfect, thin slab distorts, which lifts one top N in four and lowers the energy by about 0.17 eV for each top Ta. That pattern is this cell's, not a measured one, and an adsorbate can change it. The clean face is metastable, as a rearranged form of a slab of 64 atoms lies about 0.9 eV lower in r²SCAN+rVV10.", "definition": "A binding energy is the energy that takes one electron out of that atom's core shell, with the other electrons relaxed and the nuclei held, as in the main line of an X-ray photoelectron spectrum (XPS). It counts from the Fermi level. For a shift from a gas, the clean face's work function is added. A shift is this line less the other, so that a positive one is a higher binding energy. Its initial-state part is the change in the depth of the shell's Kohn–Sham level without a hole, and its final-state part is the rest, which is negative where the hole is better screened. Satellites, multiplets and vibrations are left out.", "method": "Plane-wave PAW DFT in VASP 6.6.1, in r²SCAN, RPBE and PBEsol, all on that one structure, with a cutoff of 450 eV, real-space projectors, Gaussian smearing of 0.15 eV, a Γ-centred 3×3 mesh, and the Coulomb kernel cut off across the vacuum. The PAW files are Ta_pv, N_GW, C and H. Each energy is the difference of two self-consistent total energies, with and without the hole (ΔSCF). The hole is spherical and has no spin, and the rest of the core is frozen. The runs have no spin. The electron goes to the Fermi level. Our own classical correction, for a charge and its mirror image with the calculated dipole, takes out the repulsion of the hole's periodic images. Charges are Bader's, from critic2, and count the hole's own. They're only a rough guide to a shift, since a hole makes its atom's basin swell, and the border between two atoms of one element moves easily. So a species' gain of Bader electrons overstates what the hole draws from the slab, most of all where its atom is bonded to the surface. A bond here is a distance within about 0.4 Å of the sum of two covalent radii.", "scale": "The calculation gives only differences, so each functional is made to match one measured line of each element, which no shift depends on: N 1s at 405.52 eV in NH3 gas (as given by Jana and Herbert, 2023); C 1s at 290.84 eV in CH4 gas (as given by Wang and Chong, 2025); Ta 4f7/2 at 21.6 eV from the Fermi level in tantalum (as given by the X-Ray Data Booklet).", "known_errors": "Our lab check was on faces of metals, clean and with atoms or small molecules. r²SCAN missed 19 measured shifts of the substrate's own top atoms by 0.07 eV on average, or 20% of their mean size (RPBE by 0.06 eV and PBEsol by 0.06 eV), and by 0.1 at most, and had the right sign in 15 of the 15 of 0.2 eV or more. It missed 34 binding energies by 0.20 eV on average, or 0.05% (RPBE by 0.26 eV and PBEsol by 0.27 eV), and by 0.7 at most. In a change of those from one species or surface to another it missed by 0.29 eV, or 23% of the changes' mean size. That met our own marks. It had no case like this one, with such a species on this sort of substrate, so these values' errors may be larger. The scale of Ta is set in a metallic crystal, and carries over to other materials less well. On such scales r²SCAN's binding energies of gases were off from measurements by -0.1 to +0.1 eV for Sn, -1.2 to -0.3 eV for Ti, -1.1 to -0.3 eV for Cr, +0.3 to +0.4 eV for Fe and +0.2 to +0.9 eV for Co (at most 0.3%), and no other element was tested. A distance between such a line and another element's has that error too, and shifts between like compounds should be surer. On the molecules by which we chose the PAW files, r²SCAN's shifts differed on average from those of all-electron PySCF, whose whole core relaxes, by 0.04 eV for N (1%; 8 molecules; 0.02 eV in the final-state part alone), 0.05 eV for C (1%; 10 molecules; 0.03 eV in the final-state part alone) and 0.19 eV for Ta (6%; 3 molecules; 0.07 eV in the final-state part alone). In tests on Al, Cu or Ru, a line moved by 0.02 eV on average and 0.07 at most with the holes twice as far apart, at the same coverage (6 holes, in PBEsol); by 0.01 eV on average and 0.02 at most with a finer k-mesh (6 holes, in PBEsol); by 0.04 eV on average and 0.14 at most with a cutoff of 600 eV and exact projectors (6 holes, in r²SCAN). At the top of a tall species the holes' distance moved one by 0.11 eV. No thicker slab of a metal was tested. No shift of a surface species from a free molecule was checked against measurements, and such a one also has the error of the face's vacuum level. The lines are for this coverage, and include the field of the species in the other cells. In three PBEsol tests outside metals, a quarter of the coverage moved a line by 0.14 to 0.37 eV, or 14 to 27% of the species' change to the vacuum level. A line also depends on its structure: bonds 0.02 Å shorter moved one molecule's Hf 4f by 0.22 eV.", "substrate": {"about": "Its own lines are of a hole in a supercell of 128 atoms of the bulk crystal, at the slab's calculated lattice. The scales' crystals have lattices of their own, so even a pure metal's line can differ a little from the one that sets its scale.", "doubt": "Ta's levels in the clean slab's middle lie 0.8 eV higher than the bulk's, from the Fermi level in r²SCAN. So the slab is probably too thin, or too distorted, and its lines and shifts may be off by as much.", "binding_energy_eV": {"Ta 4f7/2": {"r²SCAN": 24.02, "RPBE": 23.92, "PBEsol": 23.89}, "N 1s": {"r²SCAN": 398.42, "RPBE": 398.45, "PBEsol": 398.64}}, "clean_face's_work_function_eV": {"r²SCAN": 3.28, "RPBE": 3.18, "PBEsol": 3.49}, "work_function_with_the_species_in_r²SCAN_eV": 3.26}, "lines": [{"line": "N 1s", "atom": "N1", "which_is": "N in benzotriazole, bonded to 2 N, and to Ta of the surface", "atoms_like_it_with_itself": 1, "bond_lengths_ang": {"N": [1.44, 1.51], "surface Ta": [2.11]}, "height_over_the_clean_face's_outermost_heavy_atom_ang": 1.3, "binding_energy_eV": {"r²SCAN": 399.18, "RPBE": 399.16, "PBEsol": 399.31}, "shifts": [{"from": "the substrate's own line", "eV": {"r²SCAN": 0.75, "RPBE": 0.71, "PBEsol": 0.68}, "initial-state_part_in_r²SCAN_eV": 0.16, "final-state_part_in_r²SCAN_eV": 0.59}, {"from": "free benzotriazole's N bonded to 2 N", "eV": {"r²SCAN": -3.7, "RPBE": -3.66, "PBEsol": -3.42}, "initial-state_part_in_r²SCAN_eV": -0.8, "final-state_part_in_r²SCAN_eV": -2.9}], "in_r²SCAN": {"bader_charge_without_and_with_the_hole_e": [-0.45, -0.53], "species'_gain_of_bader_electrons_with_the_hole": 0.69, "correction_for_the_hole's_images_already_included_eV": -0.01}}, {"line": "C 1s", "atom": "C2", "which_is": "C in benzotriazole, bonded to N and 2 C", "atoms_like_it_with_itself": 2, "bond_lengths_ang": {"N": [1.37], "C": [1.4, 1.4]}, "height_over_the_clean_face's_outermost_heavy_atom_ang": 2.1, "binding_energy_eV": {"r²SCAN": 285.85, "RPBE": 285.73, "PBEsol": 285.82}, "shifts": [{"from": "free benzotriazole's C bonded to N and 2 C (the one at 291.17 eV in r²SCAN, 1.38, 1.40 and 1.41 Å from its heavy neighbours)", "eV": {"RPBE": -2.13, "PBEsol": -1.97}, "initial-state_part_in_r²SCAN_eV": 0.3, "final-state_part_in_r²SCAN_eV": -2.34}], "in_r²SCAN": {"bader_charge_without_and_with_the_hole_e": [0.4, -0.87], "species'_gain_of_bader_electrons_with_the_hole": 0.7, "range_of_the_like_atoms'_initial-state_shifts_from_this_one_eV": [0.0, 0.05], "correction_for_the_hole's_images_already_included_eV": -0.01}}, {"line": "N 1s", "atom": "N3", "which_is": "N in benzotriazole, bonded to C and N, and to Ta of the surface", "atoms_like_it_with_itself": 1, "bond_lengths_ang": {"C": [1.37], "N": [1.44], "surface Ta": [2.18]}, "height_over_the_clean_face's_outermost_heavy_atom_ang": 1.4, "binding_energy_eV": {"r²SCAN": 398.8, "RPBE": 398.8, "PBEsol": 398.94}, "shifts": [{"from": "the substrate's own line", "eV": {"r²SCAN": 0.37, "RPBE": 0.35, "PBEsol": 0.3}, "initial-state_part_in_r²SCAN_eV": -0.33, "final-state_part_in_r²SCAN_eV": 0.7}, {"from": "free benzotriazole's N bonded to N and C", "eV": {"r²SCAN": -3.11, "RPBE": -3.06, "PBEsol": -2.83}, "initial-state_part_in_r²SCAN_eV": -0.13, "final-state_part_in_r²SCAN_eV": -2.98}], "in_r²SCAN": {"bader_charge_without_and_with_the_hole_e": [-0.91, -0.91], "species'_gain_of_bader_electrons_with_the_hole": 0.62, "correction_for_the_hole's_images_already_included_eV": -0.01}}, {"line": "N 1s", "atom": "N4", "which_is": "N in benzotriazole, bonded to H, C and N, and to Ta of the surface", "atoms_like_it_with_itself": 1, "bond_lengths_ang": {"H": [1.02], "C": [1.43], "N": [1.51], "surface Ta": [2.48]}, "height_over_the_clean_face's_outermost_heavy_atom_ang": 1.6, "binding_energy_eV": {"r²SCAN": 400.76, "RPBE": 400.72, "PBEsol": 400.8}, "shifts": [{"from": "the substrate's own line", "eV": {"r²SCAN": 2.34, "RPBE": 2.27, "PBEsol": 2.16}, "initial-state_part_in_r²SCAN_eV": 1.25, "final-state_part_in_r²SCAN_eV": 1.09}, {"from": "free benzotriazole's N bonded to H, C and N", "eV": {"r²SCAN": -2.88, "RPBE": -2.89, "PBEsol": -2.69}, "initial-state_part_in_r²SCAN_eV": -0.25, "final-state_part_in_r²SCAN_eV": -2.63}], "in_r²SCAN": {"bader_charge_without_and_with_the_hole_e": [-0.89, -0.98], "species'_gain_of_bader_electrons_with_the_hole": 0.61, "correction_for_the_hole's_images_already_included_eV": -0.01}}, {"line": "C 1s", "atom": "C5", "which_is": "C in benzotriazole, bonded to H and 2 C", "atoms_like_it_with_itself": 4, "bond_lengths_ang": {"H": [1.08], "C": [1.39, 1.39]}, "height_over_the_clean_face's_outermost_heavy_atom_ang": 3.2, "binding_energy_eV": {"r²SCAN": 284.94, "RPBE": 284.85, "PBEsol": 284.88}, "shifts": [{"from": "free benzotriazole's C bonded to H and 2 C (the one at 290.48 eV in r²SCAN, 1.38 and 1.41 Å from its heavy neighbours)", "eV": {"r²SCAN": -2.26, "RPBE": -2.34, "PBEsol": -2.2}, "initial-state_part_in_r²SCAN_eV": -0.12, "final-state_part_in_r²SCAN_eV": -2.14}], "in_r²SCAN": {"bader_charge_without_and_with_the_hole_e": [-0.15, -1.25], "species'_gain_of_bader_electrons_with_the_hole": 0.72, "range_of_the_like_atoms'_initial-state_shifts_from_this_one_eV": [-0.12, 0.19], "correction_for_the_hole's_images_already_included_eV": -0.02}}, {"line": "Ta 4f7/2", "atom": "Ta6", "which_is": "surface Ta bonded to 5 N, and to N of the species", "atoms_like_it_with_itself": 3, "bond_lengths_ang": {"N": [2.19, 2.21, 2.23, 2.3, 2.36], "species N": [2.18]}, "height_over_the_clean_face's_outermost_heavy_atom_ang": -0.5, "binding_energy_eV": {"r²SCAN": 23.94, "RPBE": 23.78, "PBEsol": 23.73}, "shifts": [{"from": "the substrate's own line", "eV": {"r²SCAN": -0.09, "RPBE": -0.14, "PBEsol": -0.16}, "initial-state_part_in_r²SCAN_eV": -0.21, "final-state_part_in_r²SCAN_eV": 0.12}], "in_r²SCAN": {"bader_charge_without_and_with_the_hole_e": [1.97, 1.49], "range_of_the_like_atoms'_initial-state_shifts_from_this_one_eV": [-0.17, 0.11], "correction_for_the_hole's_images_already_included_eV": 0.0}}], "agreement_of_the_functionals": {"shifts_whose_sign_they_agree_on": 8, "shifts_whose_sign_they_disagree_on": 0, "other_shifts_within_0.1_eV_of_zero_in_one_or_more": 1, "their_mean_span": "0.16 eV, or 8% of the shifts' mean size"}, "clean_face's_top_atoms'_binding_energies_in_r²SCAN_eV": ["N bonded to 5 Ta, 0.0 Å deep: 397.65", "Ta bonded to 5 N, 0.7 Å deep: 23.85", "N bonded to 5 Ta, 0.6 Å deep: 397.33"], "structure": {"about": "In Å, with z along the outward normal. The atoms with lines are numbered, and the rest of the species and the slab's nearest atoms follow.", "cell_ang": [[12.409, 0.0, 0.0], [0.0, 12.409, 0.0], [0.0, 0.0, 19.0]], "atoms": ["N1 0.00 0.00 0.00", "C2 1.06 -1.86 0.73", "N3 -0.09 -1.43 0.10", "N4 1.45 0.35 0.24", "C5 2.64 -3.30 1.82", "Ta6 -0.67 -2.22 -1.84", "C 3.53 -2.25 1.98", "C 3.21 -0.98 1.49", "C 1.98 -0.81 0.88", "C 1.40 -3.13 1.19", "H 2.91 -4.29 2.18", "H 4.48 -2.41 2.47", "H 3.91 -0.15 1.57", "H 1.44 1.16 0.85", "H 0.71 -3.96 1.08", "Ta -0.68 0.64 -1.89", "N -2.32 -0.80 -1.59", "N 1.05 -0.87 -2.14", "N -2.11 -3.91 -1.68", "N -0.62 -2.54 -4.12", "N 0.95 -3.94 -1.90", "Ta 2.52 0.79 -1.96", "Ta -2.01 -0.83 -3.92", "N 0.91 2.31 -1.89", "Ta -3.64 -2.41 -2.04", "Ta 0.78 -0.82 -4.19", "Ta -2.31 -3.92 -4.03", "Ta 2.61 -2.51 -2.04", "N 4.02 -0.85 -1.75", "Ta 1.06 -3.94 -4.12", "Ta -0.75 -5.59 -2.01", "N 4.03 2.27 -1.31", "N 4.08 -3.97 -1.37", "N -2.14 2.28 -1.70"]}, "run_times": ["the ground state of a slab in VASP, in PBEsol and then RPBE and then r²SCAN (110 atoms): 1,466 s on 16 vCPUs (AMD EPYC).", "a core hole of a slab in VASP, in PBEsol and then RPBE and then r²SCAN, 6 runs (110 atoms): 1,992 to 3,217 s each on 16 vCPUs (AMD EPYC, Intel Xeon)."]}